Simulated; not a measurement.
{"film": "amorphous Ga₂O₃", "defect": "one H in an oxygen vacancy", "method": "Plane-wave PAW DFT in VASP 6.6.1, with the potentials In_d, Ga_d_GW, Zn, O and H, at 450 eV, in a periodic amorphous cell of about 72 metal atoms, made self-consistent at the one k-point (¼, ¼, ¼). Each run begins with a rough one in PBEsol, which in a charged cell gives a BRMIX warning, as it starts from neutral atoms. Every run is a single point at a structure that r²SCAN relaxed in our DFT code, in a cell that a learned potential had quenched. A defect's structure is a minimum from a search about one site. It needn't be the lowest there, nor its charge the stable one. The cell has one defect for about 100 O, and a uniform background cancels any charge. Its O are matched to the perfect film's by the least movement, which also names any vacant site, and a distance from the defect is from the nearest of that site and its H. r²SCAN and LAK are meta-GGAs, and HSE06 is a screened hybrid. A hyperfine coupling, as ESR or ENDOR sees it, is between the cell's one unpaired electron and a nucleus, with the atoms at rest, scalar relativity and no spin–orbit coupling. It has an isotropic (Fermi contact) part and a dipolar one, and its principal values include both. The core's polarisation is included for O, and left out for the metals. The nuclear g-factors are 5.586 for ¹H, −0.758 for ¹⁷O, 1.231 for ¹¹⁵In, 1.344 for ⁶⁹Ga and 0.350 for ⁶⁷Zn, from PySCF's table. An atom's spin is that within its own sphere, so the atoms' spins add up to less than one, and H's small sphere holds only about 37% of a neutral H atom's. The spread is the share of the atoms over which the spin lies, by the participation ratio of their spins' sizes. The pattern's standard deviation is that in field of all the ESR lines together, resolved splittings included, from the couplings of all the cell's In, Ga and H, taken as those isotopes, over all directions, at a g of 2 and in a much greater field. It isn't one line's width, and where one nucleus gives most of it, ESR may see separate lines. In, Ga and Zn count as bonded to O within 2.65, 2.35 and 2.5 Å, and to H within 2.45, 2.2 and 2.25, and H to O within 1.3.", "film's_making": "The film is modelled by 8 cubic, periodic and stoichiometric cells of 180 atoms, with no surface and no hydrogen of their own. A learned potential cooled each from a melt, at 10 K/ps from 1,900 to 700 K, at no pressure. r²SCAN relaxed the cells to zero pressure, though a cube keeps a shear stress of about 1 GPa, and aged them: it put a vacancy (neutral, and +2) or a proton at each O, or a hydride beside each metal atom, relaxed, undid that and relaxed again, and kept any form that was over 0.04 eV lower with no O–O or metal–metal bond. A wider search can still find lower ones. A sputtered or ALD film isn't made so, and its structure may differ.", "known_errors": "Such a form is almost never the stable one, and many sites have none. Of about 2,100, 99% lay over the mean of the two neighbouring charges in HSE06, and a neutral H atom by 1.7 to 3.2 eV. In eight small radicals in r²SCAN, each element's largest principal values were on average within 3% of those of PySCF with all electrons. In another, whose spin lies in a p orbital of O, r²SCAN's isotropic part there was 50% too large, and HSE06's 4%. At a Zn with spin in its d shell, the core's term that is left out can exceed the isotropic coupling. In six defects' cells in r²SCAN, four k-points moved the largest isotropic coupling by at most 3%, though in three the gap closed, so a larger cell, which wasn't tried, might not hold the electron so. LAK's and HSE06's values are at r²SCAN's structure, and would differ at their own. No second code has repeated a film.", "lab_check": "Against the largest principal values at ten nuclei, of interstitial Zn in ZnSe, H in CaF₂, muonium in MgO and the radicals ZnH, GaO and InO, HSE06's median miss was 5%, with eight within 30%, which passes our bars of 15% and three quarters. r²SCAN's was 5%, and LAK's 6%. But the only Ga and In among them, in GaO and InO, were 46 and 68% too small in HSE06, 30 and 44% in r²SCAN, and 10 and 12% in LAK. We found no measured coupling of a vacancy, or in a film.", "series": "Hyperfine couplings: single H atoms in oxygen vacancies in amorphous Ga₂O₃", "cell": {"name": "cell 7, site 131", "atoms_with_no_defect": "Ga72 O108", "side_Å": 12.8, "film's_density_g/cm³": 5.26}, "charge": "0", "hydrogen_is": "H on metal", "metals_about_the_vacant_site_in_the_perfect_film": "Ga3", "atoms_within_4_Å_of_the_defect_or_described_below,_by_their_numbers_in_this_cell,_xyz_in_Å": "the vacant site: 0.62 -0.34 -0.42; H 179: 0.00 0.00 0.00; Ga 19: -1.05 -1.27 -0.04; Ga 39: 1.40 1.15 0.04; Ga 4: 1.93 -1.11 -1.39; O 159: 0.80 -2.38 -0.62; O 132: 0.24 2.23 0.99; O 158: -1.58 -0.73 -1.86; O 80: 0.70 -0.13 2.50; O 77: 2.01 1.79 -1.60; O 122: -2.70 -0.54 0.69; O 128: -0.72 -2.25 1.63; O 112: 2.91 0.68 1.06; O 149: -0.70 2.37 -1.74; O 89: 1.76 -0.76 -3.19; Ga 34: -1.85 1.02 -2.22; Ga 25: 0.86 -3.17 1.22; O 106: 2.53 -2.15 1.61; Ga 23: -0.95 -1.08 3.04; Ga 37: 2.47 -0.48 2.45; O 133: 3.57 -1.94 -1.16; Ga 24: 0.21 1.66 3.04; O 144: -1.74 -3.00 -0.82; O 163: -1.52 0.69 3.24; Ga 43: -0.11 -3.84 -1.47; Ga 2: -3.78 0.96 0.29; Ga 9: 0.37 -0.37 -4.35; Ga 11: 0.89 2.76 -2.87; Ga 60: 4.28 -3.02 -2.48", "electrons": "one more than O²⁻, OH⁻, H⁻ and H₂ need", "spin's_spread": {"r²SCAN": 0.033, "LAK": 0.031, "HSE06": 0.031}, "atom_with_the_most_spin_in_its_sphere": {"r²SCAN": "Ga 4", "LAK": "Ga 4", "HSE06": "Ga 4"}, "nuclei,_which_are_any_H_and_the_atoms_with_the_most_spin_or_contact_density": [{"nucleus": "¹H of atom 179", "neighbours_(and_how_many_O_each_metal_has)": "Ga at 1.65 Å (5 O), Ga at 1.81 Å (3 O); nearest O at 2.45 and 2.54 Å", "spin_in_s,_p_and_d": {"r²SCAN": "0.026 0.003 0.000", "LAK": "0.023 0.003 0.000", "HSE06": "0.024 0.003 0.000"}, "isotropic_coupling_MHz": {"r²SCAN": 103, "LAK": 91, "HSE06": 93}, "principal_values_MHz": {"r²SCAN": [94, 98, 116], "LAK": [82, 86, 104], "HSE06": [84, 88, 107]}}, {"nucleus": "⁶⁹Ga of atom 4", "neighbours": "O at 1.84, 1.85 and 1.87 Å; nearest metal Ga at 2.73 Å", "from_the_defect_Å": 1.8, "in_the_perfect_film": "O at 1.82, 1.83, 1.86 and 1.88 Å; nearest metal Ga at 3.11 Å", "moved_from_there_Å": 0.35, "spin_in_s,_p_and_d": {"r²SCAN": "0.144 0.122 0.007", "LAK": "0.149 0.127 0.006", "HSE06": "0.147 0.125 0.009"}, "isotropic_coupling_MHz": {"r²SCAN": 2843, "LAK": 2960, "HSE06": 2867}, "principal_values_MHz": {"r²SCAN": [2765, 2768, 2995], "LAK": [2876, 2878, 3126], "HSE06": [2787, 2790, 3025]}}, {"nucleus": "¹⁷O of atom 77", "neighbours_(and_how_many_O_each_metal_has)": "Ga at 1.86 Å (3 O), Ga at 1.93 Å (5 O), Ga at 1.95 Å (6 O)", "from_the_defect_Å": 2.8, "in_the_perfect_film": "Ga at 1.85 Å (4 O), Ga at 1.91 Å (4 O), Ga at 1.95 Å (6 O)", "moved_from_there_Å": 0.07, "spin_in_s,_p_and_d": {"r²SCAN": "0.008 0.071 0.000", "LAK": "0.008 0.073 0.000", "HSE06": "0.008 0.067 0.000"}, "isotropic_coupling_MHz": {"r²SCAN": -70, "LAK": -72, "HSE06": -69}, "principal_values_MHz": {"r²SCAN": [-55, -55, -99], "LAK": [-58, -58, -100], "HSE06": [-54, -55, -97]}}, {"nucleus": "⁶⁹Ga of atom 19", "neighbours": "O at 1.94, 1.96, 1.97, 2.02 and 2.24 Å; H at 1.65 Å; nearest metal Ga at 2.94 Å", "from_the_defect_Å": 1.65, "in_the_perfect_film": "O at 1.90, 1.92, 1.93, 1.95 and 2.00 Å; nearest metal Ga at 2.94 Å", "moved_from_there_Å": 0.06, "spin_in_s,_p_and_d": {"r²SCAN": "0.029 0.027 0.007", "LAK": "0.028 0.026 0.006", "HSE06": "0.029 0.027 0.007"}, "isotropic_coupling_MHz": {"r²SCAN": 567, "LAK": 530, "HSE06": 561}, "principal_values_MHz": {"r²SCAN": [548, 549, 605], "LAK": [511, 512, 567], "HSE06": [542, 542, 599]}}, {"nucleus": "⁶⁹Ga of atom 39", "neighbours": "O at 1.84, 1.86 and 1.89 Å; H at 1.81 Å; nearest metal Ga at 2.73 Å", "from_the_defect_Å": 1.75, "in_the_perfect_film": "O at 1.82, 1.85, 1.87 and 1.87 Å; nearest metal Ga at 3.08 Å", "moved_from_there_Å": 0.11, "spin_in_s,_p_and_d": {"r²SCAN": "0.017 0.020 0.013", "LAK": "0.015 0.020 0.013", "HSE06": "0.018 0.023 0.014"}, "isotropic_coupling_MHz": {"r²SCAN": 329, "LAK": 282, "HSE06": 342}, "principal_values_MHz": {"r²SCAN": [306, 308, 373], "LAK": [257, 258, 330], "HSE06": [318, 319, 389]}}, {"nucleus": "¹⁷O of atom 112", "neighbours_(and_how_many_O_each_metal_has)": "Ga at 1.86 Å (4 O), Ga at 1.89 Å (3 O), Ga at 1.90 Å (5 O)", "from_the_defect_Å": 2.91, "in_the_perfect_film": "Ga at 1.86 Å (4 O), Ga at 1.87 Å (4 O), Ga at 1.90 Å (5 O)", "moved_from_there_Å": 0.05, "spin_in_s,_p_and_d": {"r²SCAN": "0.006 0.043 0.000", "LAK": "0.006 0.045 0.000", "HSE06": "0.006 0.041 0.000"}, "isotropic_coupling_MHz": {"r²SCAN": -52.6, "LAK": -53.1, "HSE06": -51.1}, "principal_values_MHz": {"r²SCAN": [-43.2, -43.7, -70.9], "LAK": [-44.1, -44.3, -70.9], "HSE06": [-42.1, -42.6, -68.6]}}, {"nucleus": "⁶⁹Ga of atom 60", "neighbours": "O at 1.85, 1.85, 1.92, 1.93 and 2.14 Å; nearest metal Ga at 2.93 Å", "from_the_defect_Å": 4.98, "in_the_perfect_film": "O at 1.85, 1.87, 1.92, 1.93 and 2.10 Å; nearest metal Ga at 2.94 Å", "moved_from_there_Å": 0.06, "spin_in_s,_p_and_d": {"r²SCAN": "0.003 0.002 0.001", "LAK": "0.003 0.002 0.001", "HSE06": "0.003 0.002 0.001"}, "isotropic_coupling_MHz": {"r²SCAN": 67.8, "LAK": 60.2, "HSE06": 56.4}, "principal_values_MHz": {"r²SCAN": [66.1, 66.3, 71.2], "LAK": [58.3, 58.5, 63.9], "HSE06": [54.6, 54.8, 59.8]}}], "ESR_pattern's_standard_deviation_mT": {"whole": {"r²SCAN": 116.7, "LAK": 120.8, "HSE06": 117.7}, "without_the_nucleus_that_adds_most": {"r²SCAN": 26.6, "LAK": 24.3, "HSE06": 26.6}}, "run_times": ["r²SCAN single point with spin, and hyperfine couplings, in VASP (180 atoms): 1,811 s on 16 vCPUs (AMD EPYC).", "LAK single point with spin, and hyperfine couplings, in VASP (180 atoms): 1,918 s on 16 vCPUs (Intel Xeon).", "HSE06 single point with spin, and hyperfine couplings, in VASP (180 atoms): 3,518 s on 32 vCPUs (Intel Xeon)."]}